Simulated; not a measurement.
{"formula": "AgCoSe2", "space_group": "R-3m", "property": "orbital make-up of the electronic states", "method": {"name": "r²SCAN, with Löwdin's projections of the states", "program": "our DFT code", "known_error": "In our tests on 61 crystals, our DFT code and VASP agreed within 0.05 eV on a centre and 1 point on a share nine times in ten, but another choice of orbitals often changes a share by 10 to 60% of itself, and typically moves a centre by 0.1 eV, or by 0.3 for an early metal's d and 0.7 for a metal's p."}, "notes": ["Our DFT code projects the states on free atoms' orbitals, made orthogonal by Löwdin's method, and our own script averages over energy, so counts and shares are approximate.", "A shell's centre is the mean energy of the middle 80% of its filled states, over all its element's atoms, and its marks are the means around their 10% and 90% points. Its count includes its share of the bonds, so a formally empty shell has one too.", "Energies are from the valence-band top, and states are counted down to −12 eV, or −17 for Se 4p. A shell may have gaps between its marks, so its centre is a mean and needn't be a level. Weight in a distant band can pull a mark far out, and the centre too.", "The shares of the highest filled and the lowest empty state are means over any states that are degenerate with them. Those within 0.3 eV can differ, since a flatter band nearby can outweigh that state.", "The rest of the states lies in shells that aren't named, such as most elements' outer s, or in no orbital, as between the atoms. Most metals' empty p shells aren't projected on, so their neighbours' counts and shares take in part of that weight.", "These states are calculated without spin–orbit coupling, which would split Se 4p.", "The remaining notes are on the crystal's structure and ground state.", "r²SCAN puts Cu's and Ag's filled d levels too high, so such a compound's gap is typically 0.6 to 1.1 eV too narrow, and can close."], "values": {"filled_shells": {"Ag 4d": {"electrons_per_atom": 9.8, "centre_eV": -4.44, "lower_mark_eV": -5.4, "upper_mark_eV": -3.5}, "Co 3d": {"electrons_per_atom": 7.7, "centre_eV": -1.98, "lower_mark_eV": -4.1, "upper_mark_eV": -1.0}, "Se 4p": {"electrons_per_atom": 4.5, "centre_eV": -3.84, "lower_mark_eV": -6.3, "upper_mark_eV": -1.2}}, "shares_within_0.3_eV_of_the_valence_band_top_percent": {"Se 4p": 83, "Co 3d": 12, "Ag 4d": 2, "the rest": 2}, "shares_within_0.3_eV_of_the_conduction_band_bottom_percent": {"Co 3d": 56, "Se 4p": 15, "Ag 4d": 2, "the rest": 28}, "shares_of_the_highest_filled_state_percent": {"Se 4p": 95, "Ag 4d": 3, "the rest": 2}, "shares_of_the_lowest_empty_state_percent": {"Co 3d": 61, "Se 4p": 8, "Ag 4d": 2, "the rest": 28}}, "structure": {"cell": {"a": 3.53, "c": 22.306}, "sites": [["Ag", "3a", 0, 0, 0], ["Co", "3b", 0, 0, 0.5], ["Se", "6c", 0, 0, 0.1121]], "relaxed_in": "r²SCAN", "starting_structure": "a calculated one from the Alexandria database"}, "ground_state": {"method": "r²SCAN", "program": "our DFT code", "energy_above_hull_meV_per_atom": 16, "magnetic_order": "none"}, "run_times": {"this_property": ["Our DFT code, r²SCAN single point with density of states (4 atoms, 12×12×12 k-mesh, 18×18×18 k-mesh for the density of states): 15 s on 16 vCPUs (AMD EPYC)."]}}